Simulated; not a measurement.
{"formula": "HfMn2", "space_group": "R-3m", "property": "magnetocrystalline anisotropy and orbital moments", "method": {"name": "r²SCAN with spin–orbit coupling, in the projected form, by second variation, summed by tetrahedra, without the spins' canting", "program": "dft", "known_error": "On 20 ferromagnetic metals in our tests, given their measured structures and orders, it had the measured easy direction for 16 and the anisotropy constant within a factor of two for 10, but another order can reverse its sign. r²SCAN has no unique form for spins that can tilt. On 60 random magnets with small cells, in the DFT code but with smearing, older PAW data and coarser k-meshes, the spin–orbit part in its multicollinear form, which we trust less, differed from the projected form's by a median of 21%, and had the other sign for 6."}, "notes": ["The anisotropy field is 2K/M, the magnetic hardness is √(K/μ₀M²), and the bound on the energy product is for a coercivity as large as that field.", "With so heavy an element, second variation can be a third off a self-consistent result.", "The remaining notes are on the crystal's structure and ground state.", "r²SCAN can give a metal moments that are too large, or that the real one lacks, and can choose the wrong order."], "structure": {"cell": {"a": 5.185, "c": 12.025}, "sites": [["Hf", "6c", 0, 0, 0.3744], ["Mn", "3a", 0, 0, 0], ["Mn", "9d", 0.5, 0, 0.5]], "relaxed_in": "r²SCAN", "starting_structure": "a calculated one from the Open Quantum Materials Database"}, "values": {"anisotropy_constant_MJ_per_m3": 1.74, "anisotropy_energy_meV_per_magnetic_atom": 0.25, "easy_axis": "c", "direction_is_clear_of_the_k_point_error": true, "anisotropy_field_T": 8.3, "magnetic_hardness_parameter": 2.8, "bound_on_the_energy_product_kJ_per_m3": 56, "spin_magnetisation_T": 0.53, "orbital_moments_μB": {"spins along c": {"Hf": -0.024, "Mn2": -0.008, "Mn1": -0.007}, "spins along a": {"Hf": -0.047, "Mn2": -0.004, "Mn1": -0.007}}}, "ground_state": {"method": "r²SCAN", "program": "dft", "energy_above_hull_meV_per_atom": 40, "magnetic_order": "ferrimagnetic"}, "notes_on_the_results": {"notes": ["In the calculated order, spins are opposed in all of the Mn1–Mn2 pairs at 2.50 Å and in none of the Mn2–Mn2 pairs at 2.59 Å. An element's sites are numbered as they come in the structure. The real crystal's pattern can be another.", "Spin–orbit coupling is added to the collinear state by second variation. In r²SCAN the spin moments within atomic spheres are Hf −0.44, Mn2 2.86, Mn1 −2.82 μB. The magnetic atoms are taken to be those of Mn2 and Mn1.", "The easy axis is c. Spins at right angles to it, along a, cost 0.254 meV per magnetic atom more, so K = 1.74 MJ/m³, to within about 0.14 from the k-points and how they are summed.", "In meV per magnetic atom, the energy along a less that along c is made of +0.318 from spin–orbit coupling in second variation with smearing, +0.041 from removing the smearing and −0.105 from the dipolar fields between the atoms (without a sample's shape). Half the change in each element's spin–orbit energy is Hf +0.379, Mn −0.088. That splits what two elements cause together equally between them, and would add up to the first part if second order were exact.", "Orbital moments are means over a site's atoms, projected on orthogonalised (Löwdin) atomic orbitals, in second variation, and positive where parallel to the atom's spin.", "The dipolar part is summed over the spin density of the run without spin–orbit coupling. It leaves out each atom's field on itself, taking an atom to be all the points that lie nearest to it.", "In its projected form, r²SCAN sees the spin density only along the direction that is being tested, so a tilt of the spins away from that direction has no exchange field. Symmetry lets the spins cant when they lie along some of these directions. The projected form leaves out the energy of that canting, which can exceed the whole anisotropy, and reverse its sign.", "The finest k-mesh has 11,664 points. The directions' energies are summed on it by tetrahedra, which have no smearing but converge more slowly with the k-mesh. The density, the spin and orbital moments and the elements' shares have a Gaussian smearing of 0.1 eV. The PAW data and the cutoff, of 528 eV, are the defaults of the DFT code.", "The anisotropy is for 0 K, and includes the dipolar energy. We haven't tested the orbital moments against measurements. The anisotropy belongs to the distorted crystal, and can be quite different in space group Fd-3m, with which the relaxation began.", "The remaining notes are on the crystal's structure and ground state.", "The crystal's relaxation began in space group Fd-3m with 6 atoms in the primitive cell, and didn't keep that symmetry.", "The crystal lies 40 meV per atom above another structure of this formula, a measured one (COD 1523075) in space group P6_3/mmc."]}, "run_times": {"this_property": ["r²SCAN single point (6 atoms, 432 k-points, spin-polarised): 16 s on 4 vCPUs (Intel Xeon).", "NumPy and SciPy, dipolar sum over the spin density: 3 s on 4 vCPUs (Intel Xeon).", "r²SCAN single point with force-theorem magnetic anisotropy, continued from the converged state, 2 runs (6 atoms, 432 k-points, spin-polarised): 2.1 min (3,456-point k-mesh for the non-self-consistent bands) and 4.0 min (11,664-point k-mesh for the non-self-consistent bands) on 4 vCPUs (Intel Xeon).", "Together these used 25 vCPU-minutes."]}}